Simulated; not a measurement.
{"formula": "AgCu2TaSe4", "space_group": "P-42m", "property": "Seebeck coefficient against doping and temperature", "of": {"carriers": "electrons"}, "method": {"name": "Boltzmann equation at a constant relaxation time, on HSE06's bands with spin–orbit coupling, as our own script fitted them to its levels and r²SCAN's", "program": "The DFT code and BoltzTraP2 26.3.1", "known_error": "In our only tests with gaps over 1 eV in r²SCAN, on three oxides and TiCoSb, whose gaps reach 2.2 eV, it fell short of all 14 measured coefficients, typically by a third."}, "notes": ["BoltzTraP2 interpolated the bands from 154 k-points that symmetry leaves distinct, and misses further points near the edges by about 2 meV.", "Each mass is that of one parabolic band with as many electrons and the same conductivity or Seebeck coefficient.", "The values without an axis are for grains of all orientations side by side.", "While one sign of carrier conducts, the coefficient depends on how the relaxation time changes with energy, and not on its length. The second set of values has scattering in proportion to the density of states, which in doped crystals missed measurements by more, nearly always falling short, and sometimes had the wrong sign.", "Doping only moves the Fermi level in the static crystal's bands, which is crude at 10²¹ per cm³. Phonon drag and polarons are left out, and whether the crystal can be so doped or so heated isn't calculated.", "The remaining notes are on the crystal's structure and ground state.", "r²SCAN+rVV10 puts Cu's and Ag's filled d levels too high, so such a compound's gap is typically 0.6 to 1.1 eV too narrow, and can close."], "values": {"net_doping_per_cm3": [1e+18, 1e+19, 1e+20, 1e+21], "seebeck_coefficient_microvolt_per_K": {"300 K": [-520, -324, -153, -74], "600 K": [-651, -454, -267, -115], "900 K": [-717, -519, -324, -145]}, "seebeck_coefficient_with_scattering_by_density_of_states_microvolt_per_K": {"300 K": [-466, -269, -87, -24], "600 K": [-551, -353, -164, -44], "900 K": [-617, -419, -226, -71]}, "seebeck_coefficient_by_axis_microvolt_per_K": {"a": {"300 K": [-525, -328, -154, -72], "600 K": [-649, -452, -264, -113], "900 K": [-714, -516, -321, -143]}, "c": {"300 K": [-506, -311, -150, -82], "600 K": [-656, -460, -276, -122], "900 K": [-725, -527, -333, -151]}}, "conductivity_over_relaxation_time_1e18_per_ohm_m_s": {"300 K": [0.023, 0.23, 2.3, 20], "600 K": [0.021, 0.21, 2.1, 18], "900 K": [0.018, 0.18, 1.8, 15]}, "conductivity_over_relaxation_time_by_axis_1e18_per_ohm_m_s": {"a": {"300 K": [0.025, 0.26, 2.7, 22], "600 K": [0.024, 0.24, 2.4, 20], "900 K": [0.02, 0.2, 2.0, 17]}, "c": {"300 K": [0.017, 0.17, 1.6, 16], "600 K": [0.016, 0.15, 1.5, 14], "900 K": [0.014, 0.14, 1.3, 12]}}, "fermi_level_above_the_conduction_band_bottom_eV": {"300 K": [-0.09, -0.03, 0.06, 0.2], "600 K": [-0.25, -0.13, 0.0, 0.18], "900 K": [-0.44, -0.26, -0.07, 0.15]}, "conductivity_mass_in_electron_masses": {"300 K": [1.2, 1.2, 1.2, 1.4], "600 K": [1.3, 1.3, 1.3, 1.6], "900 K": [1.5, 1.6, 1.6, 1.8]}, "seebeck_mass_in_electron_masses": {"300 K": [1.2, 1.2, 1.3, 2.6], "600 K": [1.7, 1.7, 1.8, 2.1], "900 K": [1.9, 1.9, 1.9, 1.9]}, "highest_power_factor_over_relaxation_time_1e10_W_per_m_K2_s": {"300 K": 12, "600 K": 25, "900 K": 33}, "doping_at_that_power_factor_per_cm3": {"300 K": 7e+20, "600 K": 7e+20, "900 K": 7e+20}, "seebeck_coefficient_at_that_power_factor_microvolt_per_K": {"300 K": -92, "600 K": -143, "900 K": -171}, "with_a_coefficient_of_at_least_100_microvolt_per_K": {"highest_power_factor_over_relaxation_time_1e10_W_per_m_K2_s": {"300 K": 12}, "doping_at_that_power_factor_per_cm3": {"300 K": 5e+20}, "seebeck_coefficient_at_that_power_factor_microvolt_per_K": {"300 K": -100}}, "gap_of_these_bands_eV": 2.27}, "structure": {"cell": {"a": 5.651, "c": 6.056}, "sites": [["Ag", "1a", 0, 0, 0], ["Cu", "2f", 0.5, 0, 0.5], ["Ta", "1c", 0, 0, 0.5], ["Se", "4n", 0.2555, 0.2555, 0.2748]], "relaxed_in": "r²SCAN+rVV10", "starting_structure": "a calculated one, made by putting other elements into a structure from the Materials Project or the Crystallography Open Database and relaxing it with the learned potential PET-OMat"}, "ground_state": {"method": "r²SCAN+rVV10", "program": "dft", "energy_above_hull_meV_per_atom": 0, "magnetic_order": "none"}, "notes_on_the_results": {"notes": ["The bands are r²SCAN's, corrected by a fit to HSE06's own levels at 36 k-points. Near the edges the fit misses a point that is left out of it by about 6 meV, on average.", "The bands have a gap of 2.27 eV, against a gap of 1.66 eV in r²SCAN with spin–orbit coupling.", "Within 0.3 eV of their bottom, the conduction bands have minima at Z (one valley) and at X (2 valleys, 0.14 eV higher). Valleys with a barrier of under 15 meV between them count as one.", "The highest power factor is sought among the dopings of 10¹⁷ to 10²¹ per cm³ that give the coefficient the carriers' own sign, and leave the Fermi level within 0.5 eV of the gap. At 300 K its coefficient is under 100 μV/K in size, so the carriers' own conduction of heat would leave a poor thermoelectric."]}, "run_times": {"this_property": ["r²SCAN single point, 2 runs (8 atoms): 6 s (48 k-points) and 15 s (192 k-points) on 4 vCPUs (AMD EPYC).", "r²SCAN single point with band energies, 2 runs (8 atoms, 48 k-points): 6 s (bands at 13 k-points) and 16 s (bands at 41 k-points) on 4 vCPUs (AMD EPYC).", "r²SCAN+SOC single point with band energies, 4 runs (8 atoms, 48 k-points): from 12 s (bands at 20 k-points) to 23 s (bands at 66 k-points) on 16 vCPUs (AMD EPYC), summing to 73 s.", "r²SCAN+SOC single point with band energies, 3 runs (8 atoms, 48 k-points): from 24 s (bands at 5 k-points) to 29 s (bands at 6 k-points) on 4 vCPUs (AMD EPYC), summing to 80 s.", "Gaussian-process model of a hybrid's correction to the bands, 3 runs: 1 to 2 s each on 4 vCPUs (AMD EPYC), summing to 4 s.", "HSE06+SOC single point with band energies, 2 runs (8 atoms, 3×3×3 k-mesh, light settings): 1.8 min (bands at 12 k-points) and 3.1 min (bands at 18 k-points) on 16 vCPUs (AMD EPYC).", "BoltzTraP2, band interpolation and Boltzmann transport (8 atoms, 18 bands, 154 irreducible k-points): 6 s on 4 vCPUs (AMD EPYC).", "BoltzTraP2, band interpolation and search for valleys (8 atoms, 18 bands, 154 irreducible k-points): 3 s on 4 vCPUs (AMD EPYC).", "Together these used 1.8 vCPU-hours."]}}